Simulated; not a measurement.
{"defect": "a dangling bond on Ga, backed by two As and one O", "passivant": "NH₂", "place": "0.7 Å into the GaAs from interface 1, the upper cation-terminated (001) face of GaAs under Al₂O₃", "stack": "Al₂O₃ on Ga-terminated GaAs(001)", "series": ["one dangling bond's passivants (at H115, a dangling bond on Ga, backed by two As and one O) in a stack of Al₂O₃ on Ga-terminated GaAs(001), by the passivant"], "model": "The clean cell has 257 atoms and is 11.3 × 11.3 Å in the plane. It repeats 18 Å of GaAs and 13 Å of amorphous Al₂O₃, with no vacuum. The cell is a periodic stack of 18 Å of GaAs(001), at its own r²SCAN lattice in the plane, and 13 Å of amorphous Al₂O₃, of about 3.2 g/cm³. The channel's two faces have 31 Ga–O and 2 Ga–H bonds. The film has just enough oxygen to close every shell. The learned potentials NEP89 and PET-MAD melted the film and cooled it over about 140 ps, with restraints that kept the faces' chosen bonds, the layers and a small dipole, and kept it from crystallising. It was chosen from several such quenches for a clean gap and a weak field in the channel, in r²SCAN. r²SCAN made and undid 24 defects in it, to let it settle, and relaxed its atoms and its period. A real interface has many local structures, and this is only one model.", "method": "Plane-wave PAW DFT in our DFT code, with waves that fade out about a cutoff of 510 eV and end at 561, the one k-point (¼, ¼, ¼) and 0.01 eV of Gaussian smearing. The meta-GGA r²SCAN and the screened hybrid HSE06 each relaxed all the atoms, at a fixed lattice. The learned potential PET-MAD, which knows no charge, relaxed 12 starts of the bare defect and 64 with the passivant, and proposed their forms. Rough neutral single points, and then the relaxed states' orbitals, suggested which charges could be stable with the Fermi level between about -1.6 and 2.7 eV on HSE06's scale below. No charge past ±4 was tried, nor past ±2 in a cell that differs from the clean one only by an O atom or an added H. r²SCAN relaxed the likeliest forms, and any that were built by rule, with the charge +1, 0 or −1 when bare and 0 with the passivant. In each charge that the passivated one held, it also relaxed any new form among the lowest two that another learned potential found from those forms and 32 or more distortions. For the passivated defect that search had two rounds, whose starts and forms are counted together, repeats included. The second had more and other distortions, and handed up to twice as many forms to r²SCAN. HSE06 relaxed the lowest of them, and further starts. Each charge's lowest state was then solved again with a free spin and a search for lower electronic states. A charge counts only if it stays at the defect, and its periodic images are removed by this study's own solution of Komsa and Pasquarello's model for layered dielectrics. The single points are only of the charges that HSE06 holds. So small a cell can't show a shallow level. A layer's band edges are calculated apart, in the same functional on a k-mesh, and lined up by the potential at its inner atoms. They are the bulk material's, and lack a thin layer's confinement, though a monolayer's are those of the lone sheet. A crystal's have r²SCAN's shift from spin–orbit coupling, which nothing else has, and a glass's lie in the tails of its bands. No energy has vibrations or temperature.", "known_errors": "Against 10 measured activation energies of H₂'s reaction with dangling bonds and of the H's loss, with zero-point terms, HSE06 was 0.35 eV off on average (16% of their size). That missed our marks, but beat predicting no change between like cases. The others' mean misses were: HISS 0.36 eV (17%), r²SCAN 0.39 eV (18%). At the Si and Ge of a channel, its barriers counted from H₂ in the gas were on average 0.33 eV too low (21%), and its energies to free an H atom 0.48 eV too high (18%). Some of the measured barriers count from H₂ dissolved in the oxide, which could move that first error by 0.1 eV (6%) either way. Those are all in Si, SiGe, SiC or SiO₂, and no other material's, passivant's or step's energy was checked. r²SCAN's anharmonic X–H stretches were on average 2.6% from 12 measured ones, some of them on free surfaces. That failed our check, as it did no better between like cases than predicting no change. Against 10 measured levels of dangling bonds at Si and SiC under SiO₂, HSE06 was 0.58 eV off on average (28% of the gap). That failed our check, as it did no better between like cases than predicting no change. On Si its +1/0 levels were on average 0.31 eV too low (28%), and its 0/−1 levels 0.13 eV too high (12%). On SiC those of a C adatom over a second-layer C, which may not be the measured centre, were 2.01 eV too high (62%). Against 46 measured levels of main-group defects in bulk crystals, placed in the middle of such stacks' channels, HSE06 gave a value for 43, and was 0.13 eV off on average (7% of the gap). That missed our marks, but beat predicting no change between like cases. Against 24 measured levels of transition metals placed likewise, HSE06 was 0.18 eV off on average (13% of the gap). That passed our check. Against 9 measured levels in insulators, which are less surely assigned, HSE06 gave a value for 7, and was 0.54 eV off on average (8% of the insulator's calculated gap), mostly too low. That missed our marks, but beat predicting no change between like cases. Against 36 measured valence offsets at insulators, HSE06 was 0.73 eV off on average (36% of their size), mostly too low. That missed our marks, but beat predicting no change between like cases. HSE06's isotropic hyperfine couplings were a median of 22% from 9 measured ones. That missed our marks, but beat predicting no change between like cases. This stack's HSE06 barrier for holes from GaAs into amorphous Al₂O₃, as a mean over its interfaces, is 0.04 eV (1%) under the median of 3 laboratories' measurements, which span 0.7 eV. This stack's HSE06 barrier for electrons from the valence edge of GaAs into amorphous Al₂O₃, as a mean over its interfaces, is 0.83 eV (24%) under the median of 2 laboratories' measurements. A 4×4 k-mesh moved r²SCAN's formation energies of seven defects by up to 0.03 eV (about 1%) in a stack on Si that is 12 Å wide, and a Si vacancy's by 0.18 eV (about 5%) in one of 11 Å. The search for forms had one round unless the method says two, and it can miss a lower one, above all in a glass. After one round, a harder search put some charge over 0.1 eV lower in r²SCAN in 18 of 70 random defects, by 0.55 eV on average (19% of those formation energies) and up to 1.3. After two, a third round did so in 8 of 50 others, by 0.47 eV on average (23% of those formation energies) and up to 1.0. A state with fewer than two unpaired electrons had our DFT code's light search for lower electronic states, and its standard one lowered none of 180 such states. In 139 defects, VASP's r²SCAN levels on the same structures differed by 0.02 eV on average (0.8% of the first layer's HSE06 gap). In 73 cases drawn at random, a wider search from another seed found a passivated form over 0.1 eV lower in r²SCAN for 21, by up to 3.44 eV (74% of its binding energy). In 69 cases, VASP's r²SCAN binding energy on the same structures differed by 0.03 eV on average (0.5%).", "notes": ["The stack was built round an H atom at this site, so a larger passivant may have less room than one that was there as the insulator grew.", "In each charge the search preferred forms in which the passivant stays as a cap on that atom. One with other bonds can be lower.", "In HSE06 the passivant isn't only a cap, as it also bonds to other atoms: in charge 0, Al181. Such a charge's energies aren't those of one bond.", "Bare: In charge +1 the atoms ended in different forms in HSE06 and r²SCAN, so part of their difference is one of structure.", "With the passivant: No other charge was run, as no form had an orbital at the defect that could take one in that range. This cell can't show a shallow level."], "conventions": "Edges, levels and orbitals count from each functional's own valence edge of GaAs, where that layer comes nearest to the bare defect. A built-in field makes that edge vary with depth, which moves any energy that changes the charge. A binding energy is what it takes to remove the passivant, and a reaction energy is negative where passivation gives energy off. An energy at an edge or at mid-gap has the Fermi level there in GaAs, and each defect in its lowest held charge. Atoms keep their numbers in the clean stack, added ones follow those, and z runs across the layers. Each near atom is at its periodic image nearest the defect, so a bond may cross the cell's edge. An IAO charge is an atom's charge in our DFT code's intrinsic atomic orbitals.", "band_edges_eV": {"HSE06": {"GaAs": {"valence": 0.0, "conduction": 1.25}, "amorphous Al₂O₃": {"valence": -2.76, "conduction": 2.68}}, "HISS": {"GaAs": {"valence": 0.0, "conduction": 1.62}, "amorphous Al₂O₃": {"valence": -3.26, "conduction": 3.24}}, "TASK": {"GaAs": {"valence": 0.0, "conduction": 1.56}, "amorphous Al₂O₃": {"valence": -2.34, "conduction": 3.78}}, "r²SCAN": {"GaAs": {"valence": 0.0, "conduction": 0.85}, "amorphous Al₂O₃": {"valence": -2.14, "conduction": 2.24}}, "G₀W₀ from HSE06, in the bulk crystal, on HSE06's scale, with no like correction to the defect's levels": {"known_error": "G₀W₀'s edges aren't shown to be better than the hybrids'. It has no vertex terms or vibrations, its gap of Si is 1.41 eV, or 26% over the 1.12 measured at room temperature, and a start from r²SCAN made seven crystals' gaps 6 to 15% narrower.", "GaAs": {"valence": -0.58, "conduction": 0.91}}}, "binding_energy_eV": {"against a free NH₂ radical": {"with both in charge 0": {"HSE06": 3.79, "HISS": 3.93, "r²SCAN": 3.86}, "at the valence edge": {"HSE06": 2.64, "HISS": 2.53, "r²SCAN": 3.08}, "at mid-gap": {"HSE06": 3.27, "HISS": 3.34, "r²SCAN": 3.51}, "at the conduction edge": {"HSE06": 3.66, "HISS": 3.57, "r²SCAN": 3.86}}}, "reaction_energy_at_mid-gap_eV": {"exchanging atoms with N₂ molecules and H₂ molecules": {"HSE06": -1.79, "HISS": -1.98, "r²SCAN": -2.02}, "from NH₃, giving off 1/2 H₂": {"HSE06": -0.68, "HISS": -0.76, "r²SCAN": -1.03}}, "effect on the gap of GaAs": {"bare, it has a deep level in the gap; with the passivant, it is neutral across the gap": ["HSE06", "HISS", "r²SCAN"]}, "lowest_held_charges_as_the_Fermi_level_rises_through_that_gap": {"bare": {"HSE06": ["+1", "−1"], "HISS": ["+1", "−1"], "TASK": ["+1", "0", "−1"], "r²SCAN": ["+1", "0"]}, "passivated": {"HSE06": ["0"], "HISS": ["0"], "r²SCAN": ["0"]}}, "charge_transition_levels_eV": {"bare": {"+1/0, which are never the lowest together in HSE06": {"HSE06": 1.15, "HISS": 1.4, "TASK": 1.02, "r²SCAN": 0.78}, "+1/−1": {"HSE06": 1.13, "HISS": 1.33, "TASK": 1.1, "r²SCAN": 0.85}, "0/−1, which are never the lowest together in HSE06": {"HSE06": 1.12, "HISS": 1.26, "TASK": 1.19, "r²SCAN": 0.92}}, "passivated": "No deep level was found."}, "agreement_of_the_functionals": {"spread_of_the_binding_energy_at_mid-gap": "0.24 eV, or 7% of HSE06's binding energy", "all_give_the_reaction_with_the_elements_one_sign": true, "all_give_one_effect_on_the_gap": true}, "bare_at_mid-gap_in_HSE06": [{"charge": "+1", "net_spin_moment_mu_B": 0, "atoms": [{"atom": "Ga103", "bonds_angstrom": {"O106": 1.853, "As92": 2.348, "As93": 2.398}, "bond_angles_degrees": [110.6, 118.6, 124.0], "iao_charge": 0.59, "iao_charge_in_the_clean_stack": 0.43}, {"atom": "O110", "bonds_angstrom": {"Al181": 1.739, "Ga98": 1.808}, "bond_angles_degrees": [151.2], "iao_charge": -0.88, "iao_charge_in_the_clean_stack": -0.82}, {"atom": "Al192", "bonds_angstrom": {"O189": 1.794, "O168": 1.856, "O135": 1.871, "O111": 1.881, "O255": 1.959}, "iao_charge": 1.31, "iao_charge_in_the_clean_stack": 1.28}], "broken_bonds_angstrom": {"O110–Al192": 3.1}, "largest_move_of_a_host_atom_angstrom": {"within 5 Å": 0.83, "beyond": 0.28}, "included_correction_for_periodic_images_eV": 0.04}], "passivated_in_HSE06": [{"charge": "0", "net_spin_moment_mu_B": 0, "atoms": [{"atom": "N258", "bonds_angstrom": {"H260": 1.015, "H259": 1.017, "Al181": 1.978, "Ga103": 1.982}, "bond_angles_degrees": [97.6, 102.8, 103.8, 107.7, 107.9, 133.5], "iao_charge": -0.77}, {"atom": "H259", "bonds_angstrom": {"N258": 1.017}, "iao_charge": 0.3}, {"atom": "H260", "bonds_angstrom": {"N258": 1.015}, "iao_charge": 0.28}, {"atom": "Ga103", "bonds_angstrom": {"O106": 1.893, "N258": 1.982, "As92": 2.418, "As93": 2.447}, "bond_angles_degrees": [93.1, 102.1, 114.7, 114.8, 115.0, 117.9], "iao_charge": 0.61, "iao_charge_in_the_clean_stack": 0.43}], "new_bonds_angstrom": {"Ga103–N258": 1.98, "Al181–N258": 1.98, "N258–H259": 1.02, "N258–H260": 1.02}, "largest_move_of_a_host_atom_angstrom": {"within 5 Å": 0.24, "beyond": 0.08}, "included_correction_for_periodic_images_eV": 0.0, "near_atoms_angstrom": {"N258": [-0.16, -0.14, 0.46], "H260": [-0.91, -0.41, -0.18], "H259": [0.55, -0.85, 0.29], "Ga103": [0.52, 1.4, -0.58], "Al181": [-0.82, -0.36, 2.31], "As93": [1.86, -0.01, -2.06], "O110": [-2.57, -0.55, 1.41], "O242": [1.35, -0.68, 2.57], "O211": [-0.24, 1.68, 2.57], "O106": [1.51, 2.72, 0.36], "O105": [1.79, -2.62, 0.29], "As92": [-1.18, 2.72, -1.68], "As90": [-1.1, -2.8, -1.62], "Ga98": [-2.98, -1.72, 0.03], "Ga102": [3.08, -1.56, -0.72], "Al200": [2.4, -2.01, 1.93], "O114": [3.56, -0.76, 0.84], "O233": [-0.83, -2.19, 2.98], "Al137": [0.65, 3.19, 1.95], "Ga101": [0.63, -4.03, -0.4], "O112": [-0.85, 3.99, 1.02], "As89": [-3.86, -0.13, -1.68], "Ga104": [3.04, 3.6, -0.26]}}], "hydrogen's_vibrations_in_r²SCAN": {"charge": "0", "stretches_with_only_that_bond's_atoms_moving_per_cm": [{"bond": "N258–H260", "length_angstrom": 1.017, "with_H": {"harmonic": 3462, "anharmonic_fundamental": 3305}, "with_D": {"harmonic": 2529, "anharmonic_fundamental": 2445}}]}, "higher_forms_with_the_passivant": {"charge 0": {"r²SCAN": [{"eV_higher": 0.37, "net_spin_moment_mu_B": 0, "new_bonds_angstrom": {"Ga103–N258": 2.01, "O110–Al175": 1.91, "O112–Al150": 2.18, "Al181–N258": 2.03, "O211–Al224": 2.06, "N258–H259": 1.02, "N258–H260": 1.02}, "broken_bonds_angstrom": {"O110–Al192": 4.12, "O114–Al200": 2.82, "Al150–O255": 2.71, "Al181–O211": 2.87}}]}}, "run_times": ["r²SCAN relaxation in our DFT code, 12 runs (256 to 257 atoms): 99 to 573 s each on 16 vCPUs (AMD EPYC, Intel Xeon).", "search of the defect's forms with the learned potential PET-MAD, 3 runs (256 to 259 atoms): 290 to 500 s each on 16 vCPUs (AMD EPYC, Intel Xeon).", "r²SCAN single point with a search for lower states in our DFT code, 4 runs (256 to 257 atoms): 109 to 255 s each on 32 vCPUs (AMD EPYC).", "r²SCAN rough single points on the proposed forms in our DFT code, 5 runs (256 to 259 atoms): 68 to 274 s each on 16 vCPUs (AMD EPYC, AMD EPYC 9755, Intel Xeon 6975P-C).", "HSE06 relaxation in our DFT code, 2 runs (256 to 257 atoms): 25 to 29 s each on one H200.", "HSE06 single point with a search for lower states in our DFT code, 3 runs (256 to 257 atoms): 46 to 70 s each on one H200.", "HSE06 relaxation in our DFT code, 3 runs (256 to 259 atoms): 23 to 29 s each on one H100.", "HSE06 single point with a search for lower states in our DFT code, 2 runs (256 to 259 atoms): 51 to 52 s each on one H100.", "HISS single point with a search for lower states in our DFT code, 4 runs (256 to 257 atoms): 70 to 120 s each on one H200.", "TASK single point with a search for lower states in our DFT code, 4 runs (256 to 257 atoms): 106 to 202 s each on 32 vCPUs (AMD EPYC).", "r²SCAN relaxation in our DFT code, 7 runs (259 atoms): 13 to 24 s each on one H100.", "relaxations with a learned potential, and not DFT, 2 runs (259 atoms): 13 to 16 s each on one shared H100.", "r²SCAN single point with a search for lower states in our DFT code (259 atoms): 15 s on one H100.", "HISS single point with a search for lower states in our DFT code (259 atoms): 80 s on one H100.", "r²SCAN displacements of hydrogen in our DFT code (259 atoms): 524 s on 16 vCPUs (Intel Xeon 6975P-C)."]}